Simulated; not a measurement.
{"material": "amorphous SiO₂/largely crystalline HfO₂ with an oxide layer of 50% Pm and 50% Sm, at 10.9×10¹⁴ cations/cm²", "family": "thinner and thicker dipole layers between amorphous silica and largely crystalline hafnia", "design": {"dopant": "Pm", "codopant": "Sm", "share": 50, "cations": 12}, "added_cations_1e14_per_cm2": {"Pm": 5.44, "Sm": 5.44}, "method": "Learned potentials made this structure. NEP89 quenched the two films, and PET-MAD relaxed them, and then, with every mass set to 25 u, melted the middle of the stack at 5000 K, held it at 3200 K for 4.5 ps, cooled it to 1400 K in 9 ps and then to 100 K, and relaxed it. r²SCAN in our DFT code at 500 eV (PAW, Γ point, dipole correction) then relaxed it for up to 12 steps, towards 0.12 eV/Å. Atoms tagged 0 stayed where the potentials put them, and those tagged 2 moved as one body. The undoped stacks' and crystalline oxides' values were calculated beforehand in our DFT code, with the same PAW files. A threshold shift is the vacuum step of a blank, which is the same stack with a layer of HfO₂, less this stack's. The learned potential is poor for open 4f shells, so it melted La in place of Pm, and only the DFT relaxation tells the two apart. There Pm is trivalent, with its 4f electrons held in the core, so their levels are left out of the gap. The learned potential is poor for open 4f shells, so it melted Y in place of Sm, and only the DFT relaxation tells the two apart. There Sm is trivalent, with its 4f electrons held in the core, so their levels are left out of the gap. The blank's layer has as many cations as this one. What HSE06 adds to the blank is taken from a blank with eight. No cell was tested for whether bonds still join the silica to the hafnia.", "check_against_measurements": "At this dose the method failed its check. With La, Al and Y, mean shifts from the blank were 0.37 V off, where predicting no shift gives 0.29, though the three came out in the measured order. From the stack with no layer, which wasn't the check's zero, they were 0.20 V off. The measured values were interpolated or scaled from other doses, and the other elements and quantities are unchecked at this one. No measured shift was compared for Pm. No measured shift was compared for Sm.", "limits": "There is no silicon channel, gate metal or fixed charge, and the layer was put at the interface by hand. The potentials have no explicit long-range electrostatics. PET-MAD's energies favour large dipoles more than r²SCAN's do, so it probably exaggerates differences between layers. The slab's free faces can set its gap. The melt's height is fixed by an assumed volume for each oxide, which the added thickness mostly repeats.", "note": "This is one small glass. Its step scatters from glass to glass by 0.6 to 1.2 V, depending on the layer, so only the mean of many is a prediction. A state's shares are as our DFT code divides it among the atoms, and another division would give other shares.", "caution": "Some of these results are doubtful; see the notes after them.", "zero_of_the_shifts": "The blank only adds HfO₂ to HfO₂, which should shift nothing, yet its vacuum step lies 0.41 ± 0.05 V from that of the stack with no layer, for an unknown cause. So the zero of these shifts is unsure by about that much, and those from the blank were mostly more negative than the measured ones.", "threshold_shift_of_all_cells_V": {"mean": -0.766, "standard_error": 0.071, "cells": 128, "mean_from_the_stack_with_no_layer": -0.356}, "r2SCAN": {"vacuum_step_hafnia_less_silica_eV": -0.712, "slab_gap_eV": 4.296, "highest_filled_state_shares": {"Si": 0.0, "O": 0.94, "Hf": 0.01, "Sm": 0.02, "Pm": 0.02}, "lowest_empty_state_shares": {"Si": 0.11, "O": 0.58, "Hf": 0.01, "Sm": 0.03, "Pm": 0.28}, "threshold_shift_V": -0.334, "largest_force_left_eV_per_angstrom": 1.212, "dopants": {"Pm": {"effective_coordination_number": 5.12, "oxygen_bond_angstrom": 2.361, "share_of_its_oxygens_on_Si": 0.75, "share_of_its_oxygens_on_Hf": 0.08}, "Sm": {"effective_coordination_number": 5.52, "oxygen_bond_angstrom": 2.326, "share_of_its_oxygens_on_Si": 0.38, "share_of_its_oxygens_on_Hf": 0.46}}, "Si_O_Si_bridges": 38, "oxygens_on_one_Si": 20, "O_O_bonds": 0}, "structure_from_the_learned_potentials": {"cell_angstrom": [10.5, 10.5, 31.0], "elements": "Si O O Si Si Si Si O O Si Si O Si O O O O O O Si O O Si O O O O Si O Si O Si O O O O O O Si O O O Si O Si O Si Si O Si O Si Si O O Si O O O O O O O Si O Si O O O O O O O O O Hf Hf Hf O O O Hf O Hf O Hf O Hf Hf Hf O O O Hf O O Hf Hf O O Hf Hf O O O Hf O O Hf O O Hf O O O O O Hf Hf O O Hf O O Hf O O Hf Hf O O O O O O O O O O O Hf O O O Sm O O O Pm O Pm O O Pm O O Sm Sm Sm Pm O O Pm Pm O O O Sm O O O O Sm O", "tags": "000110000011010101110110011001011111011101001111100011011110010010101010121212222212222122112112112121211122111211212122112212222111211211211122111111111111111111111111111111", "positions_angstrom": [[0.76, 0.581, 6.06], [4.452, 4.374, 8.226], [8.65, 3.185, 6.949], [8.889, 2.338, 18.291], [10.236, 3.758, 10.504], [4.683, 7.5, 6.759], [5.706, 1.906, 6.152], [0.191, 9.733, 6.767], [2.17, 0.05, 5.407], [8.631, 1.666, 6.36], [6.375, 7.449, 10.846], [4.807, 7.646, 10.525], [9.533, 9.768, 7.909], [3.418, 5.591, 17.061], [4.379, 6.017, 6.146], [1.087, 4.498, 10.926], [1.183, 1.844, 6.985], [10.323, 2.15, 10.2], [2.857, 5.819, 12.496], [6.942, 0.013, 10.879], [5.341, 3.475, 5.888], [5.865, 10.45, 9.631], [7.27, 1.712, 13.371], [3.704, 10.429, 7.662], [3.813, 7.754, 8.115], [3.147, 10.003, 12.771], [2.555, 6.35, 9.884], [9.352, 4.511, 7.553], [2.787, 3.875, 6.249], [4.913, 6.271, 16.757], [4.206, 8.718, 5.769], [9.745, 3.474, 13.39], [10.395, 10.044, 9.241], [8.921, 1.993, 13.337], [0.758, 0.175, 11.586], [0.754, 0.172, 14.799], [7.197, 1.58, 5.61], [6.808, 8.979, 11.458], [3.599, 3.385, 9.285], [9.358, 3.971, 11.854], [8.646, 0.603, 7.602], [3.942, 1.803, 9.557], [1.56, 3.396, 7.196], [2.054, 3.38, 8.742], [3.409, 7.702, 9.708], [5.078, 7.504, 17.836], [2.52, 5.234, 11.066], [1.917, 9.402, 11.877], [0.908, 8.43, 12.662], [7.62, 7.162, 7.908], [9.89, 1.242, 5.367], [4.726, 0.668, 8.692], [7.902, 8.291, 15.846], [4.889, 1.462, 18.101], [8.622, 8.436, 7.905], [10.158, 0.576, 10.452], [7.169, 7.028, 9.478], [2.541, 8.914, 10.397], [6.522, 3.018, 13.959], [9.582, 4.357, 9.149], [0.354, 4.46, 6.918], [8.571, 0.231, 10.807], [4.675, 0.869, 5.433], [4.265, 4.461, 6.602], [6.524, 1.17, 11.947], [3.661, 10.243, 6.037], [3.645, 4.088, 10.722], [8.454, 5.859, 7.324], [5.93, 4.975, 16.65], [5.608, 1.663, 7.769], [7.166, 0.386, 14.271], [6.298, 7.531, 7.021], [1.906, 4.865, 21.606], [6.216, 1.359, 25.631], [4.348, 9.806, 19.756], [4.778, 1.358, 24.105], [5.808, 1.239, 19.881], [10.034, 4.853, 24.101], [5.89, 10.106, 23.818], [8.661, 4.852, 25.569], [3.364, 6.613, 23.626], [10.028, 1.357, 24.102], [1.51, 2.987, 19.889], [4.776, 8.359, 24.111], [3.362, 10.111, 23.623], [7.363, 10.106, 25.203], [8.622, 3.097, 23.618], [2.969, 6.636, 21.563], [7.366, 6.605, 25.203], [7.367, 3.102, 25.201], [9.51, 10.075, 20.178], [9.009, 4.538, 14.389], [3.405, 8.363, 25.583], [0.454, 4.93, 20.119], [4.442, 4.778, 22.032], [8.616, 6.607, 23.619], [3.102, 10.11, 21.397], [8.149, 9.967, 21.616], [0.964, 8.358, 25.63], [8.669, 3.347, 17.093], [2.113, 6.607, 25.208], [8.193, 3.074, 21.537], [5.899, 3.106, 23.81], [9.746, 1.491, 21.961], [1.577, 10.157, 19.922], [3.037, 3.112, 21.431], [0.65, 3.105, 23.81], [6.222, 4.853, 25.631], [0.443, 1.292, 20.352], [1.934, 8.407, 21.722], [8.161, 6.75, 16.282], [2.115, 3.105, 25.204], [6.857, 9.824, 19.755], [9.659, 8.308, 21.99], [0.642, 6.607, 23.817], [4.318, 6.525, 20.134], [0.64, 10.108, 23.817], [8.285, 6.515, 21.511], [2.111, 10.108, 25.207], [8.657, 8.357, 25.573], [2.124, 1.508, 16.892], [5.617, 8.133, 20.232], [3.406, 1.358, 25.579], [3.372, 3.104, 23.622], [5.626, 4.868, 20.405], [5.891, 6.608, 23.82], [0.97, 4.855, 25.63], [10.027, 8.358, 24.103], [4.782, 4.855, 24.106], [7.134, 4.817, 21.861], [9.681, 4.718, 21.852], [7.098, 8.246, 21.733], [8.613, 10.108, 23.616], [4.474, 8.385, 21.946], [10.066, 1.174, 18.192], [6.217, 8.356, 25.633], [1.969, 1.339, 21.758], [4.865, 6.864, 15.186], [0.964, 1.361, 25.632], [4.491, 1.389, 21.557], [0.377, 8.378, 20.299], [4.052, 3.619, 19.725], [3.41, 4.856, 25.575], [8.656, 1.352, 25.576], [4.539, 9.726, 17.355], [7.557, 1.389, 18.345], [1.633, 6.703, 19.883], [3.702, 3.284, 15.607], [2.544, 5.253, 14.594], [0.06, 8.53, 18.287], [5.955, 2.592, 16.27], [9.25, 9.236, 16.031], [2.611, 8.916, 16.967], [6.873, 5.656, 14.151], [4.559, 0.242, 15.357], [9.348, 3.03, 19.752], [9.663, 5.209, 16.427], [8.486, 9.83, 18.181], [2.803, 3.304, 17.801], [2.586, 1.455, 14.5], [7.52, 8.158, 14.27], [6.587, 6.466, 12.07], [9.692, 9.699, 13.635], [5.338, 9.314, 13.85], [0.748, 4.832, 18.099], [6.635, 3.139, 20.042], [6.86, 6.475, 19.953], [0.911, 10.241, 16.916], [0.8, 3.338, 13.837], [6.838, 9.142, 16.759], [7.207, 1.238, 21.573], [0.916, 6.294, 15.75], [1.805, 7.01, 17.613], [9.638, 6.568, 20.036]]}, "structure_after_r2SCAN": {"cell_angstrom": [10.5, 10.5, 31.0], "elements": "Si O O Si Si Si Si O O Si Si O Si O O O O O O Si O O Si O O O O Si O Si O Si O O O O O O Si O O O Si O Si O Si Si O Si O Si Si O O Si O O O O O O O Si O Si O O O O O O O O O Hf Hf Hf O O O Hf O Hf O Hf O Hf Hf Hf O O O Hf O O Hf Hf O O Hf Hf O O O Hf O O Hf O O Hf O O O O O Hf Hf O O Hf O O Hf O O Hf Hf O O O O O O O O O O O Hf O O O Sm O O O Pm O Pm O O Pm O O Sm Sm Sm Pm O O Pm Pm O O O Sm O O O O Sm O", "tags": "000110000011010101110110011001011111011101001111100011011110010010101010121212222212222122112112112121211122111211212122112212222111211211211122111111111111111111111111111111", "positions_angstrom": [[0.76, 0.581, 6.06], [4.452, 4.374, 8.226], [8.65, 3.185, 6.949], [7.582, 1.492, 17.81], [10.138, 3.696, 10.51], [4.683, 7.5, 6.759], [5.706, 1.906, 6.152], [0.191, 9.733, 6.767], [2.17, 0.05, 5.407], [8.631, 1.666, 6.36], [6.228, 7.217, 10.768], [4.692, 7.793, 10.576], [9.533, 9.768, 7.909], [2.178, 4.64, 16.867], [4.379, 6.017, 6.146], [1.001, 4.379, 11.042], [1.183, 1.844, 6.985], [10.222, 2.093, 10.183], [2.778, 5.502, 12.688], [6.799, -0.246, 10.821], [5.341, 3.475, 5.888], [5.804, 10.263, 9.525], [6.608, 1.378, 13.36], [3.704, 10.429, 7.662], [3.813, 7.754, 8.115], [2.467, 9.39, 12.803], [2.572, 6.26, 10.02], [9.352, 4.511, 7.553], [2.787, 3.875, 6.249], [3.78, 5.121, 16.882], [4.206, 8.718, 5.769], [9.01, 3.201, 13.22], [10.281, 10.017, 9.293], [8.139, 1.802, 13.075], [0.556, 0.097, 11.606], [-0.377, -0.701, 14.321], [7.197, 1.58, 5.61], [6.919, 8.687, 11.378], [3.6, 3.379, 9.284], [9.085, 3.848, 11.716], [8.646, 0.603, 7.602], [3.97, 1.8, 9.573], [1.56, 3.396, 7.196], [2.054, 3.38, 8.742], [3.315, 7.659, 9.689], [3.808, 6.627, 17.623], [2.458, 5.113, 11.184], [1.377, 9.077, 11.632], [0.121, 8.056, 11.898], [7.62, 7.162, 7.908], [9.89, 1.242, 5.367], [4.726, 0.668, 8.692], [6.555, 7.496, 15.271], [3.558, 0.627, 17.83], [8.622, 8.436, 7.905], [9.97, 0.547, 10.488], [7.063, 6.958, 9.403], [2.28, 8.808, 10.231], [5.637, 2.564, 13.867], [9.582, 4.357, 9.149], [0.354, 4.46, 6.918], [8.375, 0.206, 10.819], [4.675, 0.869, 5.433], [4.265, 4.461, 6.602], [6.011, 0.682, 11.908], [3.661, 10.243, 6.037], [3.616, 4.027, 10.748], [8.454, 5.859, 7.324], [4.48, 3.82, 17.649], [5.608, 1.663, 7.769], [6.491, 0.077, 14.29], [6.298, 7.531, 7.021], [0.354, 3.823, 21.282], [4.612, 0.298, 25.26], [2.813, 8.887, 19.443], [3.174, 0.297, 23.734], [4.176, 0.279, 19.684], [8.429, 3.793, 23.73], [4.286, 9.046, 23.448], [7.057, 3.791, 25.198], [1.76, 5.553, 23.255], [8.424, 0.297, 23.731], [-0.001, 1.947, 19.59], [3.172, 7.298, 23.74], [1.758, 9.05, 23.252], [5.759, 9.046, 24.832], [7.018, 2.037, 23.247], [1.46, 5.591, 21.202], [5.762, 5.545, 24.833], [5.763, 2.042, 24.83], [7.993, 9.052, 19.78], [8.074, 4.22, 14.06], [1.801, 7.302, 25.212], [-1.05, 3.887, 19.782], [2.885, 3.788, 21.64], [7.012, 5.547, 23.248], [1.525, 9.044, 21.059], [6.608, 8.975, 21.217], [-0.64, 7.298, 25.259], [7.479, 2.545, 16.634], [0.509, 5.547, 24.837], [6.678, 2.058, 21.144], [4.295, 2.045, 23.439], [8.166, 0.434, 21.57], [0.051, 9.099, 19.532], [1.455, 2.073, 21.149], [-0.954, 2.045, 23.439], [4.618, 3.793, 25.26], [-1.07, 0.252, 19.994], [0.35, 7.386, 21.393], [6.712, 5.96, 15.714], [0.511, 2.045, 24.834], [5.314, 8.913, 19.296], [8.077, 7.261, 21.604], [-0.962, 5.547, 23.446], [2.733, 5.495, 19.678], [-0.964, 9.048, 23.446], [6.732, 5.495, 21.126], [0.507, 9.048, 24.836], [7.053, 7.297, 25.203], [0.992, 0.497, 16.441], [4.079, 7.134, 19.797], [1.802, 0.298, 25.209], [1.767, 2.043, 23.251], [4.138, 3.81, 19.938], [4.287, 5.548, 23.449], [-0.634, 3.794, 25.26], [8.423, 7.298, 23.732], [3.178, 3.794, 23.736], [5.596, 3.789, 21.446], [8.131, 3.692, 21.511], [5.534, 7.272, 21.311], [7.009, 9.048, 23.246], [2.899, 7.303, 21.547], [8.755, 0.297, 17.83], [4.613, 7.296, 25.262], [0.395, 0.261, 21.426], [4.066, 5.157, 15.255], [-0.64, 0.3, 25.261], [2.921, 0.325, 21.381], [-1.178, 7.331, 19.944], [2.598, 2.381, 19.529], [1.806, 3.796, 25.204], [7.052, 0.292, 25.205], [3.283, 9.024, 16.936], [6.251, 0.576, 17.694], [0.071, 5.69, 19.642], [2.548, 2.504, 15.334], [1.666, 4.493, 14.495], [-1.384, 7.46, 17.865], [4.705, 1.763, 16.082], [7.978, 8.29, 15.425], [1.379, 8.072, 16.534], [5.761, 4.971, 13.658], [3.647, -0.078, 15.091], [7.867, 2.105, 19.348], [8.469, 4.626, 16.277], [7.049, 8.953, 17.716], [1.472, 2.36, 17.523], [1.469, 0.716, 14.264], [6.069, 7.489, 13.736], [6.291, 5.915, 11.659], [8.834, 8.662, 13.153], [4.694, 9.356, 13.491], [-0.498, 3.87, 17.835], [5.18, 2.075, 19.699], [5.319, 5.484, 19.625], [-0.42, 9.314, 16.489], [-0.009, 2.877, 13.806], [5.461, 8.357, 16.117], [5.627, 0.21, 21.258], [-0.11, 5.5, 15.517], [0.735, 6.185, 17.473], [8.081, 5.508, 19.625]]}, "notes_on_the_results": {"known_limit": "Where our DFT code holds a lanthanide's 4f shell in the core, it uses pslibrary's PAW files with an added f projector. That projector was set by agreement with VASP, so a repeat in VASP isn't wholly independent. "}, "run_times": ["melt and quench of 2 cells with the learned potential PET-MAD, 64 runs (174 atoms): 3,325 to 5,804 s each on 4 vCPUs (AMD EPYC, Intel Xeon).", "r²SCAN relaxation in our DFT code, 128 runs (174 atoms): 193 to 1,130 s each on 16 vCPUs (AMD EPYC, Intel Xeon).", "HSE06 single point in our DFT code, 4 runs (174 atoms): 570 to 1,102 s each on 16 vCPUs (AMD EPYC, Intel Xeon)."]}